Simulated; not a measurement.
{"stack_from_the_bottom_up": "Ir(111) | Ir2Si-terminated IrSi(101)", "subject": "The electrical resistance and the adhesion of a clean, sharp join of two conductors, as at the floor of a via in a chip's wiring.", "series": ["Sharp joins with Ir(111) (what changes is the other conductor, and with it the match of the lattices)", "Sharp joins with Ir2Si-terminated IrSi(101) (what changes is the other conductor, and with it the match of the lattices)"], "method": {"structure": "Plane-wave PAW r²SCAN in our DFT code, at 0 K, with a smooth cutoff centred on 570 eV and no spin–orbit coupling. The slab has 132 atoms and 79 Å², with vacuum beyond it and a dipole correction. Its crystals share one plane lattice, at which each bulk was relaxed along the normal. Each lead's outer planes keep that bulk's spacing, and the upper ones move as one block. The rest was relaxed with 12 k-points in the plane and 0.2 eV of Gaussian smearing, without spin.", "search": "The learned potentials PET-MAD-XS and PET-MAD proposed forms, in 360 relaxations and short anneals. Those varied each crystal's translation and twin, and the number of each lead's atoms at its face (by whole formula units), which come from or go to its bulk. 2 of 2 independent searches ended within 0.01 J/m² of PET-MAD's lowest. r²SCAN relaxed 7 forms, and the lowest that kept both leads' crystals whole is given. The faces, their terminations and orientation, and the repeat were chosen, and not searched. The interfaces were kept sharp, so mixing and reaction weren't tried.", "resistance": "Landauer transmission at zero bias between two semi-infinite perfect crystals, from plane-wave PAW DFT in our DFT code, in r²SCAN, PBEsol, LAK (the meta-GGA of Lebeda, Aschebrock and Kümmel) and PBEsol+SOC (with spin–orbit coupling), all on one structure. The junction's potential comes from a slab of 252 atoms, with about 15 Å or more of each crystal, k-points that span 38 Å or more, a Gaussian smearing of 0.1 eV and no search for lower electronic states. Each crystal's potential comes from a bulk run of its own. The plane waves fade out smoothly around 570 eV in r²SCAN, 330 eV in PBEsol, 570 eV in LAK and 330 eV in PBEsol+SOC. The conductance per area, G, is averaged over the electrons' energies at 300 K, with the atoms at rest, and is summed over 62 inequivalent k-points in r²SCAN, on a fixed mesh of 12×10. With G₁ and G₂ the perfect crystals' ballistic conductances, the specific resistance is 1/G − (1/G₁ + 1/G₂)/2, a formula that takes the arriving electrons' directions to be randomised. 1 fΩ m² is 10⁻¹⁵ Ω m².", "adhesion": "The work of adhesion parts two materials. A bare lead is left with a perfect, pure face, for which any atoms come from or go to its bulk. Each half keeps the stack's plane lattice, and was shaken and relaxed by r²SCAN, with no search for reconstructions. The energies are single points with 24 k-points and 0.15 eV of smearing, extrapolated to none, each with a search for lower electronic states, which tries other magnetic orders in r²SCAN only. PBEsol and RPBE use r²SCAN's structures, scaled evenly to their own mean volume of the two leads."}, "checks_and_errors": {"resistance": "This method missed its lab check. On sharp joins of 27 pairs of elemental metals, the main method differed from the resistances measured in cold, mostly sputtered multilayers by a factor of 1.8 on average, with 16 too high, and several off by over threefold. A magnet counted by a quarter of the sum of its two spins' resistances. Without the 4 pairs that mix most in those samples the mean factor was 1.6. Where two pairs' measurements differ by over 75%, it ordered them rightly 83% of the time. Through a layer of h-BN it was many orders of magnitude under the one measurement, whose transferred sheet may not have been in clean contact. We found no usable measurement for a conducting liner, a residue or a compound's join. As a second code, SIESTA with TBtrans repeated 88 of our smaller junctions in PBEsol, on the same structures and by the same formula. Of those, 53 had a liner or residue, and 81 were drawn at random. It gave no result on 2 more. It hadn't finished 2 more. Our DFT code's whole resistance differed from SIESTA's by a median 1.9%, and by at most 17%.", "adhesion": "Works of adhesion missed our lab check, on 12 similar pairs, nearly all with Cu. Clean cells at 0 K differed from the measurements, most of which were made hot, by 99% of their size on average (10 too high).", "our_tests_of_these_stacks": "In 12 stacks, longer leads with refined k-points moved the resistance by under 4%, but by 9% through graphene. In eight, denser k-points moved the work by under 1%. Relaxing 4 Å more of each lead moved the work by up to 3%, and the resistance by up to 4% in six joins and by 5, 9 and 21% through three crystalline films. In 12 joins drawn at random, a search of twice the effort from another seed found a form over 0.01 J/m² lower once, by 0.02 J/m². Another orientation can change both values far more. ", "limits": "A real join is often rough, mixed or contaminated. A small repeat has no widely spaced misfit dislocations, and fixes the crystals' orientation and strain."}, "layers_in_r²SCAN": {"lower Ir": {"crystal": "fcc", "surface_cells": 12, "principal_strains_in_the_plane_percent": [1.8, 1.3], "strain_along_the_normal_percent": -0.8}, "upper IrSi": {"crystal": "MnP type", "axes_of_its_indices_A": [5.5, 3.3, 6.3], "surface_cells": 3, "principal_strains_in_the_plane_percent": [-1.3, -1.8], "strain_along_the_normal_percent": 1.4, "least_angle_between_its_closest_rows_and_those_of_the_crystal_below_deg": 0}, "atoms_added_to_the_lower_and_the_upper_lead's_perfect_face": [0, 0]}, "resistance": {"by_method": {"r²SCAN": {"specific_resistance_fOhm_m2": 6.1, "conductance_per_fOhm_m2": 0.1161, "perfect_crystal's_ballistic_conductance_per_fOhm_m2": {"lower Ir": 1.84, "upper IrSi": 0.223}, "percent_of_channels_reflected": {"lower Ir": 93.7, "upper IrSi": 48.0}, "percent_that_must_reflect_for_want_of_a_channel_at_the_same_wavevector_of_this_cell": {"lower Ir": 88.0, "upper IrSi": 1.0}, "change_in_the_resistance_on_every_other_k_point_percent": 2.5}, "PBEsol": {"specific_resistance_fOhm_m2": 5.86, "conductance_per_fOhm_m2": 0.12, "perfect_crystal's_ballistic_conductance_per_fOhm_m2": {"lower Ir": 1.87, "upper IrSi": 0.227}, "percent_of_channels_reflected": {"lower Ir": 93.6, "upper IrSi": 47.0}, "percent_that_must_reflect_for_want_of_a_channel_at_the_same_wavevector_of_this_cell": {"lower Ir": 88.0, "upper IrSi": 0.0}, "change_in_the_resistance_on_every_other_k_point_percent": 0.4}, "LAK": {"specific_resistance_fOhm_m2": 6.42, "conductance_per_fOhm_m2": 0.1117, "perfect_crystal's_ballistic_conductance_per_fOhm_m2": {"lower Ir": 1.81, "upper IrSi": 0.221}, "percent_of_channels_reflected": {"lower Ir": 93.8, "upper IrSi": 49.5}, "percent_that_must_reflect_for_want_of_a_channel_at_the_same_wavevector_of_this_cell": {"lower Ir": 88.0, "upper IrSi": 1.0}, "change_in_the_resistance_on_every_other_k_point_percent": 4.3}, "PBEsol+SOC": {"specific_resistance_fOhm_m2": 5.51, "conductance_per_fOhm_m2": 0.1246, "perfect_crystal's_ballistic_conductance_per_fOhm_m2": {"lower Ir": 1.76, "upper IrSi": 0.224}, "percent_of_channels_reflected": {"lower Ir": 92.9, "upper IrSi": 44.4}, "percent_that_must_reflect_for_want_of_a_channel_at_the_same_wavevector_of_this_cell": {"lower Ir": 87.0, "upper IrSi": 1.0}, "change_in_the_resistance_on_every_other_k_point_percent": 0.6}}, "range_across_methods_as_percent_of_their_mean": 15.2, "what_it_adds_to_a_via_of_10_by_10_nm_in_r²SCAN_ohm": 61.0, "specific_resistance_if_the_join_scattered_every_electron_at_random_from_r²SCAN's_leads_fOhm_m2": 2.51}, "adhesion": {"lower Ir | upper IrSi": {"work_of_adhesion_J_m2": {"r²SCAN": 3.77, "PBEsol": 4.03, "RPBE": 3.03}, "work_functions_of_the_parted_faces_in_r²SCAN_eV": {"lower half": 5.53, "upper half": 4.67}}}, "other_low_forms": [{"r²SCAN_energy_over_the_given_form_J_m2": 0.006, "r²SCAN_specific_resistance_fOhm_m2": 6.37, "doubts": ["Some of these results are doubtful; see the notes after them."], "notes_on_the_results": {"doubts": ["In r²SCAN: a crystal's potential in the slab strays from its bulk's by over 0.15 eV somewhere, so the slab may be too short."]}}], "with_copper_for_comparison": {"Cu(111) | Ir(111)": {"specific_resistance_fOhm_m2": {"r²SCAN": 0.486, "PBEsol": 0.488, "LAK": 0.503, "PBEsol+SOC": 0.496}, "work_of_adhesion_J_m2": {"r²SCAN": 3.39, "PBEsol": 3.57, "RPBE": 2.62}}, "Cu(111) | Ir2Si-terminated IrSi(101)": {"specific_resistance_fOhm_m2": {"r²SCAN": 3.62, "PBEsol": 3.4, "LAK": 3.9, "PBEsol+SOC": 3.35}, "work_of_adhesion_J_m2": {"r²SCAN": 2.92, "PBEsol": 3.12, "RPBE": 2.15}}}, "bonds_and_charges_in_r²SCAN": {"lower Ir | upper IrSi": {"spacing_of_the_two_first_layers_A": 2.24, "their_ranges_of_heights_A": [0.49, 0.21], "pairs_of_the_two_materials": {"Ir-Si": {"shortest_A": 2.4, "within_3.02_A": {"per_nm2": 10.1, "mean_A": 2.68}}, "Ir-Ir": {"shortest_A": 2.5, "within_3.38_A": {"per_nm2": 21.5, "mean_A": 2.77}}}, "atoms_at_the_interface": {"lower Ir": {"Ir": {"atoms": 12, "mean_bader_charge_e": -0.12, "mean_hirshfeld_moment_muB": 0.0}}, "upper IrSi": {"Ir": {"atoms": 6, "mean_bader_charge_e": -1.32, "mean_hirshfeld_moment_muB": 0.0}, "Si": {"atoms": 3, "mean_bader_charge_e": 1.23, "mean_hirshfeld_moment_muB": 0.0}}}}, "the leads' deeper relaxed planes": {"lower Ir": {"Ir": {"atoms": 24, "mean_bader_charge_e": 0.01, "mean_hirshfeld_moment_muB": 0.0}}, "upper IrSi": {"Si": {"atoms": 12, "mean_bader_charge_e": 1.41, "mean_hirshfeld_moment_muB": 0.0}, "Ir": {"atoms": 12, "mean_bader_charge_e": -1.32, "mean_hirshfeld_moment_muB": 0.02}}}, "net_bader_charge_e_per_nm2": {"lower Ir": -1.6, "upper IrSi": 1.6}}, "notes": ["In r²SCAN, PBEsol, LAK and PBEsol+SOC: a crystal's potential in the slab strays from its bulk's by over 0.15 eV somewhere, so the slab may be too short."], "structure": {"about": "The relaxed slab. Its first 24 atoms and its next 36 are perfect crystal, which the lower and the upper lead continue.", "cell_A": [[8.2621, 0.0, 0.0], [0.0, 9.5893, 0.0], [0.0, 0.0, 36.0]], "atoms_A": [["Ir", 2.754, 3.204, 8.702], ["Ir", 1.377, 5.602, 8.702], ["Ir", 0.0, 7.999, 8.702], ["Ir", 6.885, 0.807, 8.702], ["Ir", 5.508, 3.204, 8.702], ["Ir", 4.131, 5.602, 8.702], ["Ir", 2.754, 7.999, 8.702], ["Ir", 1.377, 0.807, 8.702], ["Ir", 0.0, 3.204, 8.702], ["Ir", 6.885, 5.602, 8.702], ["Ir", 5.508, 7.999, 8.702], ["Ir", 4.131, 0.807, 8.702], ["Ir", 1.377, 4.006, 6.5], ["Ir", 0.0, 6.403, 6.5], ["Ir", 6.885, 8.8, 6.5], ["Ir", 5.508, 1.608, 6.5], ["Ir", 4.131, 4.006, 6.5], ["Ir", 2.754, 6.403, 6.5], ["Ir", 1.377, 8.8, 6.5], ["Ir", 0.0, 1.608, 6.5], ["Ir", 6.885, 4.006, 6.5], ["Ir", 5.508, 6.403, 6.5], ["Ir", 4.131, 8.8, 6.5], ["Ir", 2.754, 1.608, 6.5], ["Si", 3.985, 3.208, 23.441], ["Si", 3.985, 0.011, 23.441], ["Si", 3.985, 6.404, 23.441], ["Si", 7.538, 3.208, 23.948], ["Si", 7.538, 0.011, 23.948], ["Si", 7.538, 6.404, 23.948], ["Ir", 5.782, 4.806, 24.172], ["Ir", 5.782, 1.61, 24.172], ["Ir", 5.782, 8.003, 24.172], ["Ir", 1.672, 3.208, 24.183], ["Ir", 1.672, 0.011, 24.183], ["Ir", 1.672, 6.404, 24.183], ["Ir", 8.006, 4.806, 25.898], ["Ir", 8.006, 1.61, 25.898], ["Ir", 8.006, 8.003, 25.898], ["Ir", 3.896, 3.208, 25.908], ["Ir", 3.896, 0.011, 25.908], ["Ir", 3.896, 6.404, 25.908], ["Si", 2.14, 4.806, 26.132], ["Si", 2.14, 1.61, 26.132], ["Si", 2.14, 8.003, 26.132], ["Si", 5.693, 4.806, 26.64], ["Si", 5.693, 1.61, 26.64], ["Si", 5.693, 8.003, 26.64], ["Si", 7.591, 3.208, 27.651], ["Si", 7.591, 0.011, 27.651], ["Si", 7.591, 6.404, 27.651], ["Si", 2.882, 3.208, 28.159], ["Si", 2.882, 0.011, 28.159], ["Si", 2.882, 6.404, 28.159], ["Ir", 1.126, 4.806, 28.383], ["Ir", 1.126, 1.61, 28.383], ["Ir", 1.126, 8.003, 28.383], ["Ir", 5.278, 3.208, 28.393], ["Ir", 5.278, 0.011, 28.393], ["Ir", 5.278, 6.404, 28.393], ["Ir", 6.926, 0.854, 15.455], ["Ir", 5.599, 3.204, 15.183], ["Ir", 4.079, 5.598, 15.193], ["Ir", 2.699, 7.995, 15.366], ["Ir", 1.43, 0.782, 15.165], ["Ir", 0.006, 3.203, 15.292], ["Ir", 6.943, 5.57, 15.408], ["Ir", 5.523, 8.001, 15.44], ["Ir", 4.096, 0.789, 15.18], ["Ir", 2.874, 3.204, 15.653], ["Ir", 1.413, 5.61, 15.191], ["Ir", 8.22, 8.0, 15.181], ["Ir", 5.513, 1.595, 13.091], ["Ir", 4.13, 3.972, 13.102], ["Ir", 2.766, 6.431, 13.056], ["Ir", 1.35, 8.774, 13.065], ["Ir", 0.005, 1.598, 13.101], ["Ir", 6.909, 4.037, 13.088], ["Ir", 5.516, 6.4, 13.119], ["Ir", 4.124, 8.78, 13.096], ["Ir", 2.733, 1.64, 13.05], ["Ir", 1.398, 3.989, 13.109], ["Ir", 8.248, 6.384, 13.1], ["Ir", 6.832, 8.833, 13.119], ["Ir", 4.139, 2.394, 10.88], ["Ir", 2.757, 4.803, 10.897], ["Ir", 1.363, 7.185, 10.869], ["Ir", 8.249, 0.004, 10.888], ["Ir", 6.886, 2.414, 10.896], ["Ir", 5.51, 4.798, 10.885], ["Ir", 4.144, 7.201, 10.874], ["Ir", 2.748, 0.01, 10.889], ["Ir", 1.361, 2.417, 10.863], ["Ir", 0.011, 4.798, 10.876], ["Ir", 6.879, 7.215, 10.9], ["Ir", 5.49, 0.009, 10.869], ["Ir", 0.594, 4.938, 17.512], ["Ir", 0.674, 1.49, 17.482], ["Ir", 0.793, 8.0, 17.535], ["Ir", 4.902, 3.195, 17.644], ["Ir", 5.016, 0.218, 17.469], ["Ir", 5.026, 6.164, 17.478], ["Si", 3.017, 4.785, 17.547], ["Si", 3.056, 1.636, 17.594], ["Si", 3.343, 7.992, 17.677], ["Si", 6.689, 4.787, 18.448], ["Si", 6.736, 1.617, 18.219], ["Si", 6.654, 8.008, 17.975], ["Si", 0.364, 3.197, 19.178], ["Si", 0.349, 9.534, 19.245], ["Si", 0.33, 6.492, 19.257], ["Si", 3.867, 3.204, 19.798], ["Si", 3.938, 0.04, 19.694], ["Si", 3.954, 6.368, 19.686], ["Ir", 2.13, 4.845, 19.941], ["Ir", 2.136, 1.582, 19.947], ["Ir", 2.254, 7.984, 19.944], ["Ir", 6.296, 3.063, 20.064], ["Ir", 6.319, 9.574, 20.012], ["Ir", 6.308, 6.594, 20.016], ["Ir", 4.402, 4.833, 21.661], ["Ir", 4.368, 1.596, 21.701], ["Ir", 4.385, 7.999, 21.714], ["Ir", 0.291, 3.175, 21.693], ["Ir", 0.306, 9.567, 21.705], ["Ir", 0.297, 6.472, 21.703], ["Si", 6.817, 4.82, 21.87], ["Si", 6.794, 1.575, 21.941], ["Si", 6.77, 8.024, 21.95], ["Si", 2.056, 4.807, 22.404], ["Si", 2.077, 1.605, 22.424], ["Si", 2.108, 8.007, 22.429]]}, "run_times": ["r²SCAN relaxation of a bulk crystal, in our DFT code, 2 runs (1 to 8 atoms): 6 to 45 s each on 8 vCPUs (AMD EPYC).", "r²SCAN relaxation of the bulk crystals on their common plane lattice, in our DFT code (8 atoms): 109 s on 16 vCPUs (AMD EPYC 9755).", "search for the stack's forms with the learned potentials PET-MAD-XS and PET-MAD, 2 runs (132 atoms): 718 to 724 s each on 16 vCPUs (Intel Xeon).", "r²SCAN relaxation of the stack, in our DFT code, 7 runs (130 to 134 atoms): 1,429 to 2,876 s each on 16 vCPUs (AMD EPYC, Intel Xeon).", "r²SCAN single point of a strained bulk crystal, in our DFT code, 2 runs (1 to 8 atoms): 90 to 1,126 s each on 16 vCPUs (Intel Xeon).", "r²SCAN single point, in our DFT code (132 atoms): 7,720 s on 32 vCPUs (AMD EPYC).", "r²SCAN single point, in our DFT code (132 atoms): 339 s on one H100.", "r²SCAN relaxation of one of the parted halves, in our DFT code, 2 runs (60 to 72 atoms): 194 to 529 s each on 16 vCPUs (AMD EPYC, Intel Xeon).", "r²SCAN single point, in our DFT code, 2 runs (60 to 72 atoms): 6,788 to 7,636 s each on 16 vCPUs (Intel Xeon).", "PBEsol relaxation of a bulk crystal, in our DFT code (1 atoms): 5 s on 8 vCPUs (AMD EPYC).", "PBEsol relaxation of a bulk crystal, in our DFT code (8 atoms): 86 s on 16 vCPUs (Intel Xeon).", "PBEsol single point, in our DFT code, 2 runs (60 to 72 atoms): 538 to 789 s each on 16 vCPUs (AMD EPYC).", "RPBE relaxation of a bulk crystal, in our DFT code (1 atoms): 5 s on 8 vCPUs (AMD EPYC).", "RPBE relaxation of a bulk crystal, in our DFT code (8 atoms): 26 s on 16 vCPUs (AMD EPYC).", "RPBE single point, in our DFT code, 2 runs (60 to 72 atoms): 1,028 to 1,942 s each on 16 vCPUs (AMD EPYC, Intel Xeon).", "PBEsol single point, in our DFT code (132 atoms): 46 s on one H100.", "RPBE single point, in our DFT code (132 atoms): 67 s on one H100.", "r²SCAN transmission in our DFT code, 2 runs (252 atoms): 149 to 155 s each on one H100.", "PBEsol transmission in our DFT code (252 atoms): 118 s on one H100.", "LAK transmission in our DFT code (252 atoms): 173 s on one H100.", "PBEsol+SOC transmission in our DFT code (252 atoms): 505 s on one H100."]}